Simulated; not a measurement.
{"material": "amorphous B₀.₈La₀.₂O₁.₅ on GaN", "family": "amorphous insulators on GaN and silicon carbide", "design": {"channel": "GaN", "host": "B", "guest": "La", "share": 0.2, "nitrogen": 0}, "what": "one periodic stack of amorphous B₀.₈La₀.₂O₁.₅ and GaN(0001), with two interfaces", "formula": "Ga120La10B40H18N120O84", "method": "Quenched from the melt with the learned potential PET-MAD, and partly relaxed in r²SCAN with the channel's inner planes held. The barriers use this stack's line-up, HSE06 edges for the channel, and dielectric-dependent PBE0 edges for the vibrating glass. The channel is two mirrored halves, whose backs are capped with hydrogen and face each other across a gap.", "check_against_measurements": {"summary": "Barriers for holes were compared with 18 photoemission values from three groups, mostly of simple oxides on GaN. A change of insulator within one group's values was 0.63 eV off, against 1.03 eV for predicting no change, but among the metal oxides alone it was hardly better than predicting no change. Barriers for electrons failed the same check (1.6 eV off, no better than no change), and oxynitrides, the interface's own dipole and the other properties are unchecked.", "properties": {"barrier for holes": {"bar": "missed, with an error in a change of 0.63 eV, where 0.5 was allowed and predicting no change gives 1.03", "least_change_taken_as_resolved": "0.65 eV"}}, "failed": {"barrier for electrons": "an error in a change of 1.63 eV, against a bar of 0.50 and 1.60 for predicting no change"}}, "known_limit": "Against 12 measured cases on GaN and SiC, ten of this method's conduction edges were within about 0.8 eV, as often high as low. MgO's was about 3 eV too low, and that of an oxide of Al and Ti 1.5 eV too high. So a change in the barrier for electrons between insulators was no better than predicting none.", "caveats": ["By our own rule, a cell is partly crystallised if its cations' strongest Bragg peak is over half a perfect crystal's. Glassy ones have 0.15 to 0.4 of it, and some lie between.", "The hybrid's gaps of these glasses can miss those of real films by about 2 eV either way. Silica's is 9.9 eV against a measured 8.9 (Afanas'ev and Stesmans, 2000), and MgO's barriers on GaN are 2.3 eV for holes and 0.1 for electrons, against a measured 1.2 and 2.8 (Supardan and colleagues, 2019)."], "quench_ps": 14.1, "partly_crystallised": false, "strongest_bragg_peak_of_the_cations": 0.133, "barriers_ev": {"electrons": 3.751, "holes": 1.181}, "r2scan_gap_at_one_k_point_ev": 1.429, "largest_force_left_ev_angstrom": 0.141, "structure_from_learned_potential": {"lattice_angstrom": [[9.567, 5.524, 0.0], [-9.567, 5.524, 0.0], [0.0, 0.0, 47.218]], "sites_fractional": [["Ga", 0.001, 0.4977, 0.5959], ["Ga", 0.163, 0.8291, 0.5949], ["Ga", 0.9981, 0.9978, 0.5925], ["Ga", 0.1678, 0.3337, 0.5897], ["Ga", 0.3307, 0.6584, 0.5928], ["Ga", 0.3277, 0.1614, 0.5947], ["Ga", 0.5002, 0.4964, 0.5939], ["Ga", 0.6615, 0.8339, 0.5937], ["Ga", 0.4975, 0.9932, 0.5928], ["Ga", 0.6663, 0.3264, 0.5944], ["Ga", 0.8388, 0.6672, 0.5913], ["Ga", 0.8336, 0.1646, 0.5915], ["N", 0.1646, 0.6641, 0.581], ["N", 0.3306, 0.9962, 0.5817], ["N", 0.1648, 0.1636, 0.5798], ["N", 0.3393, 0.4983, 0.5784], ["N", 0.4944, 0.8264, 0.5794], ["N", 0.4991, 0.3272, 0.582], ["N", 0.6681, 0.6671, 0.5817], ["N", 0.8299, 0.9961, 0.5799], ["N", 0.6628, 0.1611, 0.5798], ["N", 0.8319, 0.4943, 0.5812], ["N", 0.0031, 0.8349, 0.5791], ["N", 0.9986, 0.3339, 0.5794], ["Ga", 0.166, 0.6663, 0.5395], ["Ga", 0.3325, 0.9991, 0.5397], ["Ga", 0.1666, 0.1658, 0.5386], ["Ga", 0.335, 0.5007, 0.538], ["Ga", 0.4992, 0.8323, 0.5386], ["Ga", 0.4999, 0.3323, 0.5397], ["Ga", 0.6665, 0.667, 0.5395], ["Ga", 0.8327, 0.9992, 0.5387], ["Ga", 0.6658, 0.166, 0.5388], ["Ga", 0.8335, 0.4984, 0.5394], ["Ga", 0.0012, 0.834, 0.5384], ["Ga", 0.9995, 0.3343, 0.5385], ["N", 0.0, 0.5, 0.5257], ["N", 0.1667, 0.8333, 0.5257], ["N", 0.0, 0.0, 0.5257], ["N", 0.1667, 0.3333, 0.5257], ["N", 0.3333, 0.6667, 0.5257], ["N", 0.3333, 0.1667, 0.5257], ["N", 0.5, 0.5, 0.5257], ["N", 0.6667, 0.8333, 0.5257], ["N", 0.5, 0.0, 0.5257], ["N", 0.6667, 0.3333, 0.5257], ["N", 0.8333, 0.6667, 0.5257], ["N", 0.8333, 0.1667, 0.5257], ["Ga", 0.0, 0.5, 0.4842], ["Ga", 0.1667, 0.8333, 0.4842], ["Ga", 0.0, 0.0, 0.4842], ["Ga", 0.1667, 0.3333, 0.4842], ["Ga", 0.3333, 0.6667, 0.4842], ["Ga", 0.3333, 0.1667, 0.4842], ["Ga", 0.5, 0.5, 0.4842], ["Ga", 0.6667, 0.8333, 0.4842], ["Ga", 0.5, 0.0, 0.4842], ["Ga", 0.6667, 0.3333, 0.4842], ["Ga", 0.8333, 0.6667, 0.4842], ["Ga", 0.8333, 0.1667, 0.4842], ["N", 0.1667, 0.6667, 0.4706], ["N", 0.3333, 1.0, 0.4706], ["N", 0.1667, 0.1667, 0.4706], ["N", 0.3333, 0.5, 0.4706], ["N", 0.5, 0.8333, 0.4706], ["N", 0.5, 0.3333, 0.4706], ["N", 0.6667, 0.6667, 0.4706], ["N", 0.8333, 1.0, 0.4706], ["N", 0.6667, 0.1667, 0.4706], ["N", 0.8333, 0.5, 0.4706], ["N", 0.0, 0.8333, 0.4706], ["N", 1.0, 0.3333, 0.4706], ["Ga", 0.1667, 0.6667, 0.4292], ["Ga", 0.3333, 1.0, 0.4292], ["Ga", 0.1667, 0.1667, 0.4292], ["Ga", 0.3333, 0.5, 0.4292], ["Ga", 0.5, 0.8333, 0.4292], ["Ga", 0.5, 0.3333, 0.4292], ["Ga", 0.6667, 0.6667, 0.4292], ["Ga", 0.8333, 1.0, 0.4292], ["Ga", 0.6667, 0.1667, 0.4292], ["Ga", 0.8333, 0.5, 0.4292], ["Ga", 0.0, 0.8333, 0.4292], ["Ga", 1.0, 0.3333, 0.4292], ["N", 0.0, 0.5, 0.4156], ["N", 0.1667, 0.8333, 0.4156], ["N", 0.0, 0.0, 0.4156], ["N", 0.1667, 0.3333, 0.4156], ["N", 0.3333, 0.6667, 0.4156], ["N", 0.3333, 0.1667, 0.4156], ["N", 0.5, 0.5, 0.4156], ["N", 0.6667, 0.8333, 0.4156], ["N", 0.5, 0.0, 0.4156], ["N", 0.6667, 0.3333, 0.4156], ["N", 0.8333, 0.6667, 0.4156], ["N", 0.8333, 0.1667, 0.4156], ["Ga", 0.0, 0.5, 0.3742], ["Ga", 0.1667, 0.8333, 0.3742], ["Ga", 0.0, 0.0, 0.3742], ["Ga", 0.1667, 0.3333, 0.3742], ["Ga", 0.3333, 0.6667, 0.3742], ["Ga", 0.3333, 0.1667, 0.3742], ["Ga", 0.5, 0.5, 0.3742], ["Ga", 0.6667, 0.8333, 0.3742], ["Ga", 0.5, 0.0, 0.3742], ["Ga", 0.6667, 0.3333, 0.3742], ["Ga", 0.8333, 0.6667, 0.3742], ["Ga", 0.8333, 0.1667, 0.3742], ["N", 0.1667, 0.6667, 0.3606], ["N", 0.3333, 1.0, 0.3606], ["N", 0.1667, 0.1667, 0.3606], ["N", 0.3333, 0.5, 0.3606], ["N", 0.5, 0.8333, 0.3606], ["N", 0.5, 0.3333, 0.3606], ["N", 0.6667, 0.6667, 0.3606], ["N", 0.8333, 1.0, 0.3606], ["N", 0.6667, 0.1667, 0.3606], ["N", 0.8333, 0.5, 0.3606], ["N", 0.0, 0.8333, 0.3606], ["N", 1.0, 0.3333, 0.3606], ["H", 0.3333, 1.0, 0.339], ["H", 0.1667, 0.1667, 0.339], ["H", 0.3333, 0.5, 0.339], ["H", 0.5, 0.8333, 0.339], ["H", 0.6667, 0.6667, 0.339], ["H", 0.6667, 0.1667, 0.339], ["H", 0.8333, 0.5, 0.339], ["H", 0.0, 0.8333, 0.339], ["H", 1.0, 0.3333, 0.339], ["Ga", 0.9976, 0.4878, 0.0013], ["Ga", 0.1665, 0.8276, 0.0013], ["Ga", 0.0069, 0.9943, 1.0], ["Ga", 0.1621, 0.3286, 0.0006], ["Ga", 0.327, 0.6572, 0.0006], ["Ga", 0.3372, 0.1659, 0.0069], ["Ga", 0.4999, 0.5118, 0.9986], ["Ga", 0.6614, 0.8386, 0.9998], ["Ga", 0.5174, 0.9896, 0.0002], ["Ga", 0.666, 0.3337, 0.0012], ["Ga", 0.8341, 0.6563, 0.9986], ["Ga", 0.8354, 0.1636, 0.9967], ["N", 0.1629, 0.6609, 0.0134], ["N", 0.3427, 0.9976, 0.0114], ["N", 0.1689, 0.1637, 0.0142], ["N", 0.3285, 0.4927, 0.0141], ["N", 0.4909, 0.8188, 0.0163], ["N", 0.4991, 0.3394, 0.013], ["N", 0.674, 0.6718, 0.0122], ["N", 0.8401, 0.9987, 0.0116], ["N", 0.6694, 0.1668, 0.0126], ["N", 0.8348, 0.4948, 0.0148], ["N", 0.9985, 0.8254, 0.0135], ["N", 0.9964, 0.3238, 0.0153], ["Ga", 0.1663, 0.6651, 0.0551], ["Ga", 0.3349, 0.998, 0.0553], ["Ga", 0.1652, 0.1669, 0.0559], ["Ga", 0.3329, 0.4991, 0.055], ["Ga", 0.499, 0.831, 0.0563], ["Ga", 0.5017, 0.3366, 0.0555], ["Ga", 0.6684, 0.668, 0.0541], ["Ga", 0.8343, 0.0006, 0.054], ["Ga", 0.6684, 0.1672, 0.0545], ["Ga", 0.8344, 0.5002, 0.0554], ["Ga", 0.9986, 0.8316, 0.0549], ["Ga", 0.9989, 0.3317, 0.0554], ["N", 0.0, 0.5, 0.0686], ["N", 0.1667, 0.8333, 0.0686], ["N", 0.0, 0.0, 0.0686], ["N", 0.1667, 0.3333, 0.0686], ["N", 0.3333, 0.6667, 0.0686], ["N", 0.3333, 0.1667, 0.0686], ["N", 0.5, 0.5, 0.0686], ["N", 0.6667, 0.8333, 0.0686], ["N", 0.5, 0.0, 0.0686], ["N", 0.6667, 0.3333, 0.0686], ["N", 0.8333, 0.6667, 0.0686], ["N", 0.8333, 0.1667, 0.0686], ["Ga", 0.0, 0.5, 0.11], ["Ga", 0.1667, 0.8333, 0.11], ["Ga", 0.0, 0.0, 0.11], ["Ga", 0.1667, 0.3333, 0.11], ["Ga", 0.3333, 0.6667, 0.11], ["Ga", 0.3333, 0.1667, 0.11], ["Ga", 0.5, 0.5, 0.11], ["Ga", 0.6667, 0.8333, 0.11], ["Ga", 0.5, 0.0, 0.11], ["Ga", 0.6667, 0.3333, 0.11], ["Ga", 0.8333, 0.6667, 0.11], ["Ga", 0.8333, 0.1667, 0.11], ["N", 0.1667, 0.6667, 0.1236], ["N", 0.3333, 1.0, 0.1236], ["N", 0.1667, 0.1667, 0.1236], ["N", 0.3333, 0.5, 0.1236], ["N", 0.5, 0.8333, 0.1236], ["N", 0.5, 0.3333, 0.1236], ["N", 0.6667, 0.6667, 0.1236], ["N", 0.8333, 1.0, 0.1236], ["N", 0.6667, 0.1667, 0.1236], ["N", 0.8333, 0.5, 0.1236], ["N", 0.0, 0.8333, 0.1236], ["N", 1.0, 0.3333, 0.1236], ["Ga", 0.1667, 0.6667, 0.165], ["Ga", 0.3333, 1.0, 0.165], ["Ga", 0.1667, 0.1667, 0.165], ["Ga", 0.3333, 0.5, 0.165], ["Ga", 0.5, 0.8333, 0.165], ["Ga", 0.5, 0.3333, 0.165], ["Ga", 0.6667, 0.6667, 0.165], ["Ga", 0.8333, 1.0, 0.165], ["Ga", 0.6667, 0.1667, 0.165], ["Ga", 0.8333, 0.5, 0.165], ["Ga", 0.0, 0.8333, 0.165], ["Ga", 1.0, 0.3333, 0.165], ["N", 0.0, 0.5, 0.1786], ["N", 0.1667, 0.8333, 0.1786], ["N", 0.0, 0.0, 0.1786], ["N", 0.1667, 0.3333, 0.1786], ["N", 0.3333, 0.6667, 0.1786], ["N", 0.3333, 0.1667, 0.1786], ["N", 0.5, 0.5, 0.1786], ["N", 0.6667, 0.8333, 0.1786], ["N", 0.5, 0.0, 0.1786], ["N", 0.6667, 0.3333, 0.1786], ["N", 0.8333, 0.6667, 0.1786], ["N", 0.8333, 0.1667, 0.1786], ["Ga", 0.0, 0.5, 0.22], ["Ga", 0.1667, 0.8333, 0.22], ["Ga", 0.0, 0.0, 0.22], ["Ga", 0.1667, 0.3333, 0.22], ["Ga", 0.3333, 0.6667, 0.22], ["Ga", 0.3333, 0.1667, 0.22], ["Ga", 0.5, 0.5, 0.22], ["Ga", 0.6667, 0.8333, 0.22], ["Ga", 0.5, 0.0, 0.22], ["Ga", 0.6667, 0.3333, 0.22], ["Ga", 0.8333, 0.6667, 0.22], ["Ga", 0.8333, 0.1667, 0.22], ["N", 0.1667, 0.6667, 0.2336], ["N", 0.3333, 1.0, 0.2336], ["N", 0.1667, 0.1667, 0.2336], ["N", 0.3333, 0.5, 0.2336], ["N", 0.5, 0.8333, 0.2336], ["N", 0.5, 0.3333, 0.2336], ["N", 0.6667, 0.6667, 0.2336], ["N", 0.8333, 1.0, 0.2336], ["N", 0.6667, 0.1667, 0.2336], ["N", 0.8333, 0.5, 0.2336], ["N", 0.0, 0.8333, 0.2336], ["N", 1.0, 0.3333, 0.2336], ["H", 0.3333, 1.0, 0.2552], ["H", 0.1667, 0.1667, 0.2552], ["H", 0.3333, 0.5, 0.2552], ["H", 0.5, 0.8333, 0.2552], ["H", 0.6667, 0.6667, 0.2552], ["H", 0.6667, 0.1667, 0.2552], ["H", 0.8333, 0.5, 0.2552], ["H", 0.0, 0.8333, 0.2552], ["H", 1.0, 0.3333, 0.2552], ["La", 0.2485, 0.3937, 0.7084], ["O", 0.8592, 0.012, 0.8619], ["B", 0.8041, 0.4505, 0.858], ["O", 0.6104, 0.6345, 0.7392], ["La", 0.1022, 0.17, 0.8419], ["B", 0.999, 0.7496, 0.6449], ["O", 0.1545, 0.6651, 0.7529], ["O", 0.9974, 0.5026, 0.635], ["O", 0.4569, 0.2095, 0.8474], ["O", 0.8522, 0.0695, 0.7173], ["O", 0.4262, 0.6765, 0.8789], ["O", 0.9879, 0.019, 0.7997], ["O", 0.3259, 0.3983, 0.769], ["B", 0.6311, 0.753, 0.729], ["O", 0.5298, 0.4986, 0.6328], ["O", 0.1872, 0.5571, 0.8953], ["B", 0.9244, 0.109, 0.7944], ["O", 0.7309, 0.4577, 0.6733], ["O", 0.628, 0.9552, 0.9724], ["B", 0.0525, 0.515, 0.6614], ["O", 0.6537, 0.9019, 0.832], ["B", 0.8923, 0.7022, 0.8769], ["O", 0.831, 0.3844, 0.8796], ["B", 0.1948, 0.5717, 0.7628], ["O", 0.3332, 0.2675, 0.8094], ["B", 0.7798, 0.0047, 0.8377], ["O", 0.3463, 0.8293, 0.7241], ["O", 0.1489, 0.4682, 0.6662], ["La", 0.7083, 0.0147, 0.9253], ["O", 0.305, 0.8008, 0.8928], ["O", 0.8465, 0.606, 0.9606], ["O", 0.5162, 0.5987, 0.9641], ["La", 0.1313, 0.1738, 0.9206], ["O", 0.1293, 0.3156, 0.9625], ["O", 0.8171, 0.5821, 0.8596], ["O", 0.5017, 0.424, 0.8439], ["O", 0.672, 0.1978, 0.9098], ["O", 0.8923, 0.9811, 0.9101], ["O", 0.9987, 0.7227, 0.8933], ["O", 0.1197, 0.1372, 0.6655], ["O", 0.8331, 0.1715, 0.6301], ["O", 0.3373, 0.6133, 0.7222], ["O", 0.5551, 0.8202, 0.732], ["B", 0.0769, 0.3091, 0.7654], ["B", 0.2019, 0.7527, 0.7305], ["O", 0.8799, 0.2035, 0.9582], ["O", 0.6852, 0.2866, 0.6338], ["B", 0.7579, 0.4756, 0.702], ["O", 0.5595, 0.5786, 0.8972], ["O", 0.1325, 0.8113, 0.6345], ["B", 0.4495, 0.6592, 0.9509], ["O", 0.3365, 0.6646, 0.9617], ["La", 0.3483, 0.0362, 0.8875], ["B", 0.4918, 0.3285, 0.8634], ["B", 0.9928, 0.0339, 0.6561], ["O", 0.8604, 0.1182, 0.8199], ["B", 0.7807, 0.2376, 0.644], ["La", 0.0716, 0.6413, 0.928], ["O", 0.1606, 0.8393, 0.9619], ["B", 0.4569, 0.4558, 0.658], ["O", 0.6649, 0.3691, 0.7198], ["B", 0.3141, 0.6847, 0.8881], ["O", 0.4982, 0.5427, 0.6803], ["O", 0.5731, 0.341, 0.8022], ["O", 0.8505, 0.7982, 0.8724], ["O", 0.3041, 0.2257, 0.7158], ["B", 0.5594, 0.2444, 0.7089], ["B", 0.4163, 0.7498, 0.7266], ["La", 0.6295, 0.6888, 0.8387], ["B", 0.3364, 0.2872, 0.7803], ["O", 0.1815, 0.3581, 0.6274], ["O", 0.1071, 0.436, 0.7544], ["B", 0.4651, 0.4417, 0.9043], ["O", 0.4938, 0.5831, 0.7987], ["O", 0.5525, 0.217, 0.6801], ["B", 0.5423, 0.8829, 0.6458], ["B", 0.8274, 0.9606, 0.7013], ["O", 0.6238, 0.834, 0.6328], ["B", 0.0147, 0.3348, 0.9523], ["O", 0.0471, 0.2601, 0.7919], ["O", 0.9663, 0.9735, 0.6306], ["O", 0.9547, 0.8509, 0.7638], ["O", 0.4993, 0.3385, 0.8919], ["O", 0.3479, 0.3871, 0.9187], ["La", 0.7852, 0.6207, 0.7643], ["B", 0.1205, 0.411, 0.897], ["La", 0.7169, 0.7066, 0.6629], ["O", 0.8756, 0.6862, 0.6296], ["B", 0.363, 0.188, 0.7355], ["O", 0.129, 0.3274, 0.8776], ["O", 0.3039, 0.6025, 0.7802], ["B", 0.2155, 0.4805, 0.6399], ["O", 0.9723, 0.7535, 0.6735], ["O", 0.8786, 0.9715, 0.6743], ["O", 0.667, 0.831, 0.889], ["O", 0.0142, 0.4592, 0.9631], ["O", 0.1889, 0.0898, 0.8764], ["O", 0.5101, 0.7374, 0.9267], ["B", 0.921, 0.8791, 0.7895], ["B", 0.4684, 0.3095, 0.8222], ["B", 0.761, 0.3342, 0.9052], ["O", 0.7452, 0.8229, 0.709], ["O", 0.2902, 0.134, 0.6333], ["O", 0.8177, 0.7717, 0.8052], ["O", 0.7532, 0.3745, 0.8342], ["O", 0.3389, 0.3287, 0.6629], ["O", 0.5085, 0.8645, 0.6735], ["B", 0.7638, 0.4704, 0.9504], ["O", 0.303, 0.6127, 0.6306], ["B", 0.6848, 0.315, 0.6656], ["O", 0.8052, 0.4485, 0.9241], ["B", 0.1633, 0.959, 0.9522], ["La", 0.3613, 0.949, 0.6781], ["B", 0.9986, 0.6739, 0.6954], ["B", 0.91, 0.109, 0.7438], ["B", 0.2488, 0.1997, 0.6518], ["O", 0.655, 0.364, 0.9637], ["O", 0.0303, 0.573, 0.6843], ["O", 0.1219, 0.7777, 0.7118], ["O", 0.8656, 0.5955, 0.7129], ["B", 0.7148, 0.39, 0.8072], ["O", 0.7861, 0.2695, 0.6718], ["O", 0.031, 0.3483, 0.9201], ["B", 0.5424, 0.7021, 0.8991], ["O", 0.0785, 0.0064, 0.9632], ["O", 0.843, 0.0653, 0.7684], ["O", 0.0489, 0.2159, 0.7427], ["B", 0.8228, 0.9029, 0.8851], ["O", 0.8067, 0.4526, 0.7866], ["O", 0.4885, 0.9579, 0.6315], ["O", 0.4575, 0.143, 0.7254], ["O", 0.347, 0.1919, 0.764], ["B", 0.38, 0.5324, 0.7836], ["O", 0.2515, 0.035, 0.9311]]}, "structure_after_r2scan": {"lattice_angstrom": [[9.567, 5.524, 0.0], [-9.567, 5.524, 0.0], [0.0, 0.0, 47.218]], "sites_fractional": [["Ga", 0.0014, 0.4998, 0.5967], ["Ga", 0.1632, 0.8307, 0.5952], ["Ga", 0.9982, 0.9993, 0.5925], ["Ga", 0.1686, 0.3352, 0.5907], ["Ga", 0.3311, 0.6598, 0.5932], ["Ga", 0.3291, 0.163, 0.5951], ["Ga", 0.501, 0.498, 0.5944], ["Ga", 0.6616, 0.8359, 0.5945], ["Ga", 0.498, 0.9951, 0.5927], ["Ga", 0.6671, 0.329, 0.5949], ["Ga", 0.8392, 0.6691, 0.5922], ["Ga", 0.8342, 0.167, 0.5924], ["N", 0.1647, 0.6654, 0.5812], ["N", 0.3306, 0.9976, 0.5817], ["N", 0.1661, 0.1656, 0.5801], ["N", 0.3398, 0.4994, 0.5787], ["N", 0.4949, 0.8278, 0.5795], ["N", 0.5, 0.329, 0.582], ["N", 0.6686, 0.6692, 0.582], ["N", 0.8297, 0.9984, 0.5802], ["N", 0.6639, 0.1636, 0.5801], ["N", 0.8328, 0.4966, 0.5816], ["N", 0.0032, 0.8359, 0.5792], ["N", 0.9998, 0.3359, 0.58], ["Ga", 0.1659, 0.6664, 0.5398], ["Ga", 0.3324, 0.9993, 0.5398], ["Ga", 0.1668, 0.1664, 0.5389], ["Ga", 0.3349, 0.5006, 0.5384], ["Ga", 0.4993, 0.8322, 0.5388], ["Ga", 0.5, 0.3326, 0.5399], ["Ga", 0.6667, 0.6674, 0.5398], ["Ga", 0.8325, 0.9995, 0.539], ["Ga", 0.6661, 0.1664, 0.539], ["Ga", 0.8337, 0.4989, 0.5398], ["Ga", 0.0012, 0.834, 0.5386], ["Ga", 0.9998, 0.3346, 0.539], ["N", 0.0, 0.5, 0.5257], ["N", 0.1667, 0.8333, 0.5257], ["N", 0.0, 0.0, 0.5257], ["N", 0.1667, 0.3333, 0.5257], ["N", 0.3333, 0.6667, 0.5257], ["N", 0.3333, 0.1667, 0.5257], ["N", 0.5, 0.5, 0.5257], ["N", 0.6667, 0.8333, 0.5257], ["N", 0.5, 0.0, 0.5257], ["N", 0.6667, 0.3333, 0.5257], ["N", 0.8333, 0.6667, 0.5257], ["N", 0.8333, 0.1667, 0.5257], ["Ga", 0.0, 0.5, 0.4842], ["Ga", 0.1667, 0.8333, 0.4842], ["Ga", 0.0, 0.0, 0.4842], ["Ga", 0.1667, 0.3333, 0.4842], ["Ga", 0.3333, 0.6667, 0.4842], ["Ga", 0.3333, 0.1667, 0.4842], ["Ga", 0.5, 0.5, 0.4842], ["Ga", 0.6667, 0.8333, 0.4842], ["Ga", 0.5, 0.0, 0.4842], ["Ga", 0.6667, 0.3333, 0.4842], ["Ga", 0.8333, 0.6667, 0.4842], ["Ga", 0.8333, 0.1667, 0.4842], ["N", 0.1667, 0.6667, 0.4706], ["N", 0.3333, 1.0, 0.4706], ["N", 0.1667, 0.1667, 0.4706], ["N", 0.3333, 0.5, 0.4706], ["N", 0.5, 0.8333, 0.4706], ["N", 0.5, 0.3333, 0.4706], ["N", 0.6667, 0.6667, 0.4706], ["N", 0.8333, 1.0, 0.4706], ["N", 0.6667, 0.1667, 0.4706], ["N", 0.8333, 0.5, 0.4706], ["N", 0.0, 0.8333, 0.4706], ["N", 1.0, 0.3333, 0.4706], ["Ga", 0.1667, 0.6667, 0.4292], ["Ga", 0.3333, 1.0, 0.4292], ["Ga", 0.1667, 0.1667, 0.4292], ["Ga", 0.3333, 0.5, 0.4292], ["Ga", 0.5, 0.8333, 0.4292], ["Ga", 0.5, 0.3333, 0.4292], ["Ga", 0.6667, 0.6667, 0.4292], ["Ga", 0.8333, 1.0, 0.4292], ["Ga", 0.6667, 0.1667, 0.4292], ["Ga", 0.8333, 0.5, 0.4292], ["Ga", 0.0, 0.8333, 0.4292], ["Ga", 1.0, 0.3333, 0.4292], ["N", 0.0, 0.5, 0.4156], ["N", 0.1667, 0.8333, 0.4156], ["N", 0.0, 0.0, 0.4156], ["N", 0.1667, 0.3333, 0.4156], ["N", 0.3333, 0.6667, 0.4156], ["N", 0.3333, 0.1667, 0.4156], ["N", 0.5, 0.5, 0.4156], ["N", 0.6667, 0.8333, 0.4156], ["N", 0.5, 0.0, 0.4156], ["N", 0.6667, 0.3333, 0.4156], ["N", 0.8333, 0.6667, 0.4156], ["N", 0.8333, 0.1667, 0.4156], ["Ga", 0.0, 0.5, 0.3742], ["Ga", 0.1667, 0.8333, 0.3742], ["Ga", 0.0, 0.0, 0.3742], ["Ga", 0.1667, 0.3333, 0.3742], ["Ga", 0.3333, 0.6667, 0.3742], ["Ga", 0.3333, 0.1667, 0.3742], ["Ga", 0.5, 0.5, 0.3742], ["Ga", 0.6667, 0.8333, 0.3742], ["Ga", 0.5, 0.0, 0.3742], ["Ga", 0.6667, 0.3333, 0.3742], ["Ga", 0.8333, 0.6667, 0.3742], ["Ga", 0.8333, 0.1667, 0.3742], ["N", 0.1667, 0.6667, 0.3606], ["N", 0.3333, 1.0, 0.3606], ["N", 0.1667, 0.1667, 0.3606], ["N", 0.3333, 0.5, 0.3606], ["N", 0.5, 0.8333, 0.3606], ["N", 0.5, 0.3333, 0.3606], ["N", 0.6667, 0.6667, 0.3606], ["N", 0.8333, 1.0, 0.3606], ["N", 0.6667, 0.1667, 0.3606], ["N", 0.8333, 0.5, 0.3606], ["N", 0.0, 0.8333, 0.3606], ["N", 1.0, 0.3333, 0.3606], ["H", 0.3333, 1.0, 0.339], ["H", 0.1667, 0.1667, 0.339], ["H", 0.3333, 0.5, 0.339], ["H", 0.5, 0.8333, 0.339], ["H", 0.6667, 0.6667, 0.339], ["H", 0.6667, 0.1667, 0.339], ["H", 0.8333, 0.5, 0.339], ["H", 0.0, 0.8333, 0.339], ["H", 1.0, 0.3333, 0.339], ["Ga", 0.9982, 0.4937, 0.0013], ["Ga", 0.1671, 0.8339, 0.0004], ["Ga", 0.0066, 0.0002, 0.9993], ["Ga", 0.1603, 0.333, 0.0005], ["Ga", 0.3271, 0.6647, 0.0005], ["Ga", 0.3364, 0.1716, 0.0064], ["Ga", 0.5043, 0.5239, 0.9997], ["Ga", 0.6531, 0.8336, 0.9967], ["Ga", 0.5174, 0.9966, 0.0001], ["Ga", 0.6679, 0.3413, 0.0009], ["Ga", 0.8361, 0.6641, 0.0003], ["Ga", 0.8309, 0.1662, 0.9962], ["N", 0.163, 0.6673, 0.0136], ["N", 0.3423, 0.0033, 0.0114], ["N", 0.1682, 0.1691, 0.0143], ["N", 0.3288, 0.4985, 0.0135], ["N", 0.4917, 0.8252, 0.016], ["N", 0.4993, 0.3451, 0.0127], ["N", 0.6767, 0.6746, 0.014], ["N", 0.8362, 0.9991, 0.0104], ["N", 0.669, 0.1742, 0.0131], ["N", 0.8364, 0.5003, 0.0151], ["N", 0.0017, 0.8334, 0.0136], ["N", 0.9951, 0.328, 0.0152], ["Ga", 0.1663, 0.6663, 0.0549], ["Ga", 0.3352, 0.9987, 0.0549], ["Ga", 0.1649, 0.1673, 0.0556], ["Ga", 0.3327, 0.4998, 0.0547], ["Ga", 0.4996, 0.8318, 0.0558], ["Ga", 0.5019, 0.3372, 0.0552], ["Ga", 0.6689, 0.6689, 0.0547], ["Ga", 0.8331, 0.9998, 0.053], ["Ga", 0.6685, 0.1682, 0.0544], ["Ga", 0.8345, 0.5006, 0.0554], ["Ga", 0.9992, 0.833, 0.0548], ["Ga", 0.9985, 0.3321, 0.0552], ["N", 0.0, 0.5, 0.0686], ["N", 0.1667, 0.8333, 0.0686], ["N", 0.0, 0.0, 0.0686], ["N", 0.1667, 0.3333, 0.0686], ["N", 0.3333, 0.6667, 0.0686], ["N", 0.3333, 0.1667, 0.0686], ["N", 0.5, 0.5, 0.0686], ["N", 0.6667, 0.8333, 0.0686], ["N", 0.5, 0.0, 0.0686], ["N", 0.6667, 0.3333, 0.0686], ["N", 0.8333, 0.6667, 0.0686], ["N", 0.8333, 0.1667, 0.0686], ["Ga", 0.0, 0.5, 0.11], ["Ga", 0.1667, 0.8333, 0.11], ["Ga", 0.0, 0.0, 0.11], ["Ga", 0.1667, 0.3333, 0.11], ["Ga", 0.3333, 0.6667, 0.11], ["Ga", 0.3333, 0.1667, 0.11], ["Ga", 0.5, 0.5, 0.11], ["Ga", 0.6667, 0.8333, 0.11], ["Ga", 0.5, 0.0, 0.11], ["Ga", 0.6667, 0.3333, 0.11], ["Ga", 0.8333, 0.6667, 0.11], ["Ga", 0.8333, 0.1667, 0.11], ["N", 0.1667, 0.6667, 0.1236], ["N", 0.3333, 1.0, 0.1236], ["N", 0.1667, 0.1667, 0.1236], ["N", 0.3333, 0.5, 0.1236], ["N", 0.5, 0.8333, 0.1236], ["N", 0.5, 0.3333, 0.1236], ["N", 0.6667, 0.6667, 0.1236], ["N", 0.8333, 1.0, 0.1236], ["N", 0.6667, 0.1667, 0.1236], ["N", 0.8333, 0.5, 0.1236], ["N", 0.0, 0.8333, 0.1236], ["N", 1.0, 0.3333, 0.1236], ["Ga", 0.1667, 0.6667, 0.165], ["Ga", 0.3333, 1.0, 0.165], ["Ga", 0.1667, 0.1667, 0.165], ["Ga", 0.3333, 0.5, 0.165], ["Ga", 0.5, 0.8333, 0.165], ["Ga", 0.5, 0.3333, 0.165], ["Ga", 0.6667, 0.6667, 0.165], ["Ga", 0.8333, 1.0, 0.165], ["Ga", 0.6667, 0.1667, 0.165], ["Ga", 0.8333, 0.5, 0.165], ["Ga", 0.0, 0.8333, 0.165], ["Ga", 1.0, 0.3333, 0.165], ["N", 0.0, 0.5, 0.1786], ["N", 0.1667, 0.8333, 0.1786], ["N", 0.0, 0.0, 0.1786], ["N", 0.1667, 0.3333, 0.1786], ["N", 0.3333, 0.6667, 0.1786], ["N", 0.3333, 0.1667, 0.1786], ["N", 0.5, 0.5, 0.1786], ["N", 0.6667, 0.8333, 0.1786], ["N", 0.5, 0.0, 0.1786], ["N", 0.6667, 0.3333, 0.1786], ["N", 0.8333, 0.6667, 0.1786], ["N", 0.8333, 0.1667, 0.1786], ["Ga", 0.0, 0.5, 0.22], ["Ga", 0.1667, 0.8333, 0.22], ["Ga", 0.0, 0.0, 0.22], ["Ga", 0.1667, 0.3333, 0.22], ["Ga", 0.3333, 0.6667, 0.22], ["Ga", 0.3333, 0.1667, 0.22], ["Ga", 0.5, 0.5, 0.22], ["Ga", 0.6667, 0.8333, 0.22], ["Ga", 0.5, 0.0, 0.22], ["Ga", 0.6667, 0.3333, 0.22], ["Ga", 0.8333, 0.6667, 0.22], ["Ga", 0.8333, 0.1667, 0.22], ["N", 0.1667, 0.6667, 0.2336], ["N", 0.3333, 1.0, 0.2336], ["N", 0.1667, 0.1667, 0.2336], ["N", 0.3333, 0.5, 0.2336], ["N", 0.5, 0.8333, 0.2336], ["N", 0.5, 0.3333, 0.2336], ["N", 0.6667, 0.6667, 0.2336], ["N", 0.8333, 1.0, 0.2336], ["N", 0.6667, 0.1667, 0.2336], ["N", 0.8333, 0.5, 0.2336], ["N", 0.0, 0.8333, 0.2336], ["N", 1.0, 0.3333, 0.2336], ["H", 0.3333, 1.0, 0.2552], ["H", 0.1667, 0.1667, 0.2552], ["H", 0.3333, 0.5, 0.2552], ["H", 0.5, 0.8333, 0.2552], ["H", 0.6667, 0.6667, 0.2552], ["H", 0.6667, 0.1667, 0.2552], ["H", 0.8333, 0.5, 0.2552], ["H", 0.0, 0.8333, 0.2552], ["H", 1.0, 0.3333, 0.2552], ["La", 0.2631, 0.4244, 0.7102], ["O", 0.8537, 0.0363, 0.8606], ["B", 0.8314, 0.4965, 0.8598], ["O", 0.5923, 0.6438, 0.7365], ["La", 0.0908, 0.2027, 0.8407], ["B", 0.001, 0.7557, 0.6456], ["O", 0.1943, 0.721, 0.7575], ["O", 0.9979, 0.5099, 0.6358], ["O", 0.4392, 0.2284, 0.8516], ["O", 0.8772, 0.0911, 0.7152], ["O", 0.4299, 0.6927, 0.8803], ["O", 0.9807, 0.0403, 0.7988], ["O", 0.34, 0.4271, 0.7703], ["B", 0.6286, 0.7705, 0.7281], ["O", 0.5305, 0.5007, 0.6331], ["O", 0.1903, 0.5747, 0.8965], ["B", 0.9179, 0.1291, 0.7927], ["O", 0.7355, 0.4693, 0.6743], ["O", 0.6288, 0.9751, 0.9719], ["B", 0.0538, 0.5226, 0.6623], ["O", 0.6442, 0.9173, 0.832], ["B", 0.9196, 0.7514, 0.8756], ["O", 0.884, 0.4527, 0.8818], ["B", 0.2261, 0.6203, 0.7667], ["O", 0.3339, 0.2941, 0.8115], ["B", 0.7708, 0.023, 0.8365], ["O", 0.3584, 0.866, 0.7228], ["O", 0.1498, 0.475, 0.6666], ["La", 0.7074, 0.0484, 0.9244], ["O", 0.31, 0.8144, 0.8968], ["O", 0.8465, 0.6279, 0.9621], ["O", 0.5397, 0.6659, 0.97], ["La", 0.1442, 0.1997, 0.9199], ["O", 0.1244, 0.3248, 0.9628], ["O", 0.8456, 0.628, 0.8595], ["O", 0.4998, 0.447, 0.8473], ["O", 0.7091, 0.2452, 0.9071], ["O", 0.8958, 0.0212, 0.9097], ["O", 0.0411, 0.7846, 0.8891], ["O", 0.1255, 0.136, 0.6656], ["O", 0.8335, 0.1792, 0.6309], ["O", 0.3376, 0.6465, 0.7208], ["O", 0.5614, 0.8464, 0.7314], ["B", 0.0696, 0.3501, 0.7669], ["B", 0.2165, 0.7836, 0.7319], ["O", 0.8765, 0.2227, 0.9586], ["O", 0.6878, 0.2964, 0.6344], ["B", 0.7581, 0.488, 0.7033], ["O", 0.5697, 0.6083, 0.9002], ["O", 0.1346, 0.8181, 0.6348], ["B", 0.4554, 0.6944, 0.9517], ["O", 0.3331, 0.6806, 0.9615], ["La", 0.2791, 0.0001, 0.8798], ["B", 0.4756, 0.3477, 0.8675], ["B", 0.9978, 0.0357, 0.656], ["O", 0.8469, 0.1345, 0.8178], ["B", 0.7831, 0.2476, 0.6448], ["La", 0.0719, 0.6585, 0.9264], ["O", 0.1623, 0.8518, 0.961], ["B", 0.4572, 0.4599, 0.6582], ["O", 0.657, 0.3845, 0.7206], ["B", 0.3189, 0.7001, 0.8904], ["O", 0.4958, 0.5511, 0.6798], ["O", 0.5723, 0.355, 0.8073], ["O", 0.8586, 0.8311, 0.8748], ["O", 0.2725, 0.2326, 0.7211], ["B", 0.5525, 0.2609, 0.709], ["B", 0.424, 0.7826, 0.725], ["La", 0.6358, 0.7127, 0.842], ["B", 0.3462, 0.3148, 0.7824], ["O", 0.1829, 0.3606, 0.6285], ["O", 0.1214, 0.4874, 0.7623], ["B", 0.4664, 0.4752, 0.9086], ["O", 0.5294, 0.608, 0.7966], ["O", 0.5559, 0.2296, 0.6806], ["B", 0.5426, 0.8888, 0.6461], ["B", 0.8389, 0.9728, 0.7016], ["O", 0.6241, 0.8384, 0.6337], ["B", 0.0134, 0.3498, 0.9526], ["O", 0.0411, 0.2815, 0.7916], ["O", 0.9687, 0.9779, 0.6303], ["O", 0.9192, 0.8592, 0.7636], ["O", 0.4748, 0.3598, 0.8958], ["O", 0.361, 0.439, 0.9263], ["La", 0.7499, 0.6296, 0.7693], ["B", 0.1241, 0.43, 0.8982], ["La", 0.7203, 0.7121, 0.6647], ["O", 0.8768, 0.6925, 0.6304], ["B", 0.3533, 0.2067, 0.7375], ["O", 0.1418, 0.3508, 0.8792], ["O", 0.3464, 0.6466, 0.7802], ["B", 0.2157, 0.4842, 0.6406], ["O", 0.9774, 0.7618, 0.6742], ["O", 0.8851, 0.9727, 0.6744], ["O", 0.6706, 0.8587, 0.8897], ["O", 0.0175, 0.4774, 0.963], ["O", 0.1573, 0.1036, 0.8743], ["O", 0.5154, 0.7674, 0.9276], ["B", 0.9087, 0.8975, 0.7901], ["B", 0.4644, 0.3288, 0.8263], ["B", 0.7917, 0.3805, 0.9045], ["O", 0.7486, 0.8383, 0.7098], ["O", 0.3007, 0.1406, 0.6341], ["O", 0.8233, 0.7954, 0.8091], ["O", 0.7527, 0.4006, 0.8404], ["O", 0.3435, 0.3311, 0.6645], ["O", 0.5064, 0.874, 0.6736], ["B", 0.7673, 0.4949, 0.951], ["O", 0.3047, 0.6156, 0.6309], ["B", 0.6886, 0.3266, 0.6665], ["O", 0.8109, 0.4869, 0.9239], ["B", 0.1621, 0.9695, 0.9504], ["La", 0.3597, 0.9616, 0.676], ["B", 0.0008, 0.6818, 0.6969], ["B", 0.9148, 0.1448, 0.742], ["B", 0.2548, 0.2035, 0.6527], ["O", 0.6629, 0.3815, 0.9636], ["O", 0.0329, 0.5811, 0.6854], ["O", 0.1236, 0.7865, 0.7132], ["O", 0.8672, 0.606, 0.714], ["B", 0.7144, 0.4135, 0.8129], ["O", 0.7897, 0.281, 0.6724], ["O", 0.0319, 0.3651, 0.9206], ["B", 0.5499, 0.7296, 0.9006], ["O", 0.0861, 0.0232, 0.963], ["O", 0.8443, 0.0904, 0.7659], ["O", 0.0356, 0.2754, 0.7415], ["B", 0.8275, 0.9375, 0.8853], ["O", 0.8072, 0.4853, 0.7929], ["O", 0.4893, 0.9631, 0.6312], ["O", 0.4416, 0.1633, 0.7239], ["O", 0.3626, 0.222, 0.7663], ["B", 0.4102, 0.5648, 0.7829], ["O", 0.2394, 0.0365, 0.9273]]}, "definitions": "The barrier for holes is the channel's valence edge less the insulator's, and that for electrons is the insulator's conduction edge less the channel's. By our own rule, the glass's valence edge passes over one filled level for every 20 anions, which in oxides usually puts it 0.2 to 0.7 eV under the highest, and with nitrogen can put it further. Its conduction edge passes over up to as many empty levels that are spread over fewer than ten atoms.", "run_times": ["r²SCAN and HSE06 on the channel's crystal (4 atoms): 11 s on 16 vCPUs (Intel Xeon).", "melt, quench and vibrations of the glass with PET-MAD, 6 runs (125 atoms): 1,100 to 3,054 s each on 4 vCPUs (AMD EPYC, Intel Xeon).", "r²SCAN relaxation of the glass in the DFT code, 6 runs (125 atoms): 341 to 1,145 s each on 16 vCPUs (AMD EPYC, Intel Xeon).", "levels of the glass in the DFT code, once with HSE06 and twice with dielectric-dependent PBE0, 6 runs (125 atoms): 296 to 749 s each on 16 vCPUs (AMD EPYC, Intel Xeon).", "melt and quench of the insulator on the channel with PET-MAD, 10 runs (302 atoms): 849 to 2,115 s each on 16 vCPUs (AMD EPYC, Intel Xeon).", "r²SCAN relaxation of the stack in the DFT code, 10 runs (392 atoms): 367 to 1,324 s each on 16 vCPUs (AMD EPYC, Intel Xeon)."]}